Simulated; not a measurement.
{"formula": "Cs3Hg2CdF9", "space_group": "P-3m1", "property": "effective masses", "method": {"name": "r²SCAN without spin–orbit coupling or phonons, as the bare bands' conductivity masses, averaged over each edge's carriers at 300 K", "program": "The DFT code and BoltzTraP2 26.3.1", "known_error": "In our tests against HSE06 with spin–orbit coupling, r²SCAN's mean masses were 8% off for the electrons of 12 semiconductors and 13% off for the holes of nine, which were mostly too light."}, "notes": ["A carrier's mass is the harmonic mean over directions.", "The distance to the next band is the least at one k-point, among the states within 0.1 eV of the edge.", "Spin–orbit coupling on its heavy atoms can change the masses markedly.", "The remaining notes are on the crystal's structure and ground state.", "The gap of a halide in r²SCAN is typically 25 to 35% too narrow, by our tests."], "caution": "Some of these results are doubtful; see the notes after them.", "values": {"electron_mass_mₑ": 0.41, "electron_masses_by_direction_mₑ": {"in the ab plane": 0.4, "along c": 0.43}, "electron_density_of_states_mass_mₑ": 0.41, "effective_density_of_conduction_states_at_300_K_per_cm3": 6.5e+18, "conduction_bottom_at": "Γ", "distance_to_the_next_conduction_band_eV": 2.58, "hole_mass_mₑ": 1.0, "hole_masses_by_direction_mₑ": {"in the ab plane": 1.0, "along c": 1.1}, "hole_density_of_states_mass_mₑ": 6.7, "effective_density_of_valence_states_at_300_K_per_cm3": 4.3e+20, "valence_top_at": "A", "distance_to_the_next_valence_band_eV": 0.0}, "structure": {"cell": {"a": 6.432, "c": 7.88}, "sites": [["Cs", "1a", 0, 0, 0], ["Cs", "2d", "1/3", "2/3", 0.331], ["Hg", "2d", "1/3", "2/3", 0.828], ["Cd", "1b", 0, 0, 0.5], ["F", "3e", 0.5, 0, 0], ["F", "6i", 0.1634, 0.8366, 0.6624]], "relaxed_in": "r²SCAN", "starting_structure": "a calculated one from the Alexandria database"}, "ground_state": {"method": "r²SCAN", "program": "dft", "energy_above_hull_meV_per_atom": 0, "magnetic_order": "none"}, "notes_on_the_results": {"notes": ["Two bands meet at the valence top, to within 5 meV.", "HSE06 puts the valence top at M, so the holes' masses may differ from these."]}, "run_times": {"this_property": ["r²SCAN single point with band energies, 2 runs (15 atoms, 36 k-points): 9 s (bands at 1 k-point) and 13 s (bands at 31 k-points) on 4 vCPUs (Intel Xeon).", "r²SCAN single point with band energies, 5 runs (15 atoms, 36 k-points): from 15 s (bands at 53 k-points) to 34 s (bands at 206 k-points) on 16 vCPUs (Intel Xeon), summing to 2.1 min.", "BoltzTraP2, band interpolation and Boltzmann transport (15 atoms, 3 bands, 499 irreducible k-points): 20 s on 4 vCPUs (AMD EPYC).", "Together these used 36 vCPU-minutes."]}}